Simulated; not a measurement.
{"formula": "MgPdAg14", "space_group": "Amm2", "property": "Bader charges", "method": {"name": "r²SCAN, with Bader's analysis of the density", "program": "our DFT code", "known_error": "In our tests on over 100 crystals, our DFT code's and VASP's mean charges of an element differed by 0.01 e in the median, and by about 0.3 e at most, in perchlorates, where our DFT code's match a calculation with all the electrons."}, "notes": ["Sites are numbered by element in the order of the structure's list, and are given only where an element's atoms differ by 0.05 e or more.", "A Bader charge is not an oxidation state: in a salt it's usually smaller, and in an alloy it also counts how the atoms share the space.", "Our own script averages the atoms' charges, and gives any maximum of the density on a bond between two like atoms of a non-metal or metalloid to those atoms.", "Electrons between the atoms, as in an electride, count as an atom's unless the density has a maximum there."], "structure": {"cell": {"a": 9.512, "b": 5.741, "c": 10.037}, "sites": [["Mg", "2a", 0, 0, 0], ["Pd", "2a", 0, 0, 0.5002], ["Ag", "2b", 0.5, 0, 0.1689], ["Ag", "2b", 0.5, 0, 0.6689], ["Ag", "4c", 0.2476, 0, 0.335], ["Ag", "4c", 0.2499, 0, 0.8346], ["Ag", "4d", 0, 0.2488, 0.7501], ["Ag", "4e", 0.5, 0.25, 0.4189], ["Ag", "8f", 0.2482, 0.2493, 0.5839]], "relaxed_in": "r²SCAN", "starting_structure": "a calculated one from the Alexandria database"}, "values": {"mean_charges_e": {"Mg": 1.57, "Pd": -0.52, "Ag": -0.07}, "charges_of_unlike_sites_e": {"Ag1": 0.0, "Ag2": -0.02, "Ag3": 0.02, "Ag4": -0.11, "Ag5": -0.21, "Ag6": 0.0, "Ag7": -0.11}, "mean_basin_volumes_Å3": {"Mg": 6.2, "Pd": 19.7, "Ag": 17.7}}, "ground_state": {"method": "r²SCAN", "program": "our DFT code", "energy_above_hull_meV_per_atom": 31, "magnetic_order": "none"}, "run_times": {"this_property": ["Our DFT code, r²SCAN single point with Bader charges (16 atoms, 768 k-points): 94 s on 16 vCPUs (Intel Xeon)."]}}